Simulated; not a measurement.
{"formula": "Ba3Ag2Ga9", "space_group": "Immm", "property": "plasma frequency and Fermi velocity", "method": {"name": "r²SCAN", "program": "The DFT code and BoltzTraP2 26.3.1", "known_error": "In our tests on 28 metals, its plasma frequencies missed the measured ones by 13% in the median and were mostly too high, most of all in the magnets Fe and FeSn, at 1.7 and 2.6 times the measured."}, "notes": ["BoltzTraP2 interpolated the bands from 5940 irreducible k-points. The sums over the Fermi surface are at 300 K, without spin–orbit coupling. The plasma frequency is Drude's, unscreened. All electrons are taken to have one mean free path λ, which isn't calculated. Correlations that make electrons heavier are left out."], "values": {"plasma_frequency_eV": 3.21, "rms_fermi_velocity_1e5_m_per_s": 5.48, "resistivity_times_mean_free_path_1e-16_ohm_m2": 27.5, "lowest_plasma_frequency_eV": 2.79, "highest_plasma_frequency_eV": 3.44, "resistivity_times_mean_free_path_along_best_axis_1e-16_ohm_m2": 23.9, "resistivity_times_mean_free_path_along_worst_axis_1e-16_ohm_m2": 35.1}, "structure": {"cell": {"a": 4.598, "b": 10.025, "c": 13.886}, "sites": [["Ba", "2a", 0, 0, 0], ["Ba", "4i", 0, 0, 0.3073], ["Ag", "4h", 0, 0.2048, 0.5], ["Ga", "2d", 0.5, 0, 0.5], ["Ga", "8l", 0, 0.2713, 0.1482], ["Ga", "8l", 0, 0.3632, 0.3377]], "relaxed_in": "r²SCAN", "starting_structure": "a calculated one from the Alexandria database"}, "ground_state": {"method": "r²SCAN", "program": "dft", "energy_above_hull_meV_per_atom": 94, "magnetic_order": "none"}, "notes_on_the_results": {"notes": ["The plasma frequency is 3.44 eV along a, 3.36 along c and 2.79 along b, with a root mean square of 3.21. On their own k-mesh, these sums have 0.30 states per eV and atom at the Fermi level.", "The resistivity times λ is 23.9 × 10⁻¹⁶ Ω m² along a, 25.8 along c and 35.1 along b, with a harmonic mean of 27.5."]}, "run_times": {"this_property": ["r²SCAN single point with band energies, 15 runs (14 atoms, 135 k-points): from 18 s (bands at 120 k-points) to 2.4 min (bands at 1,485 k-points) on 16 vCPUs, summing to 14 min.", "BoltzTraP2, band interpolation and Boltzmann transport, 5 runs (14 atoms, 6 bands): from 4 s (54 irreducible k-points) to 32 s (2,022 irreducible k-points) on 4 vCPUs (AMD EPYC), summing to 52 s.", "BoltzTraP2, band interpolation and Boltzmann transport (14 atoms, 6 bands, 5,940 irreducible k-points): 2.1 min on 32 vCPUs (AMD EPYC).", "Together these used 5.0 vCPU-hours."]}}